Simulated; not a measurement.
{"formula": "PbTeO3", "space_group": "C2/c", "property": "Bader charges", "method": {"name": "r²SCAN, with Bader's analysis of the density", "program": "our DFT code", "known_error": "In our tests on over 100 crystals, our DFT code's and VASP's mean charges of an element differed by 0.01 e in the median, and by about 0.3 e at most, in perchlorates, where our DFT code's match a calculation with all the electrons."}, "notes": ["A Bader charge is not an oxidation state: in a salt it's usually smaller, and in an alloy it also counts how the atoms share the space.", "Our own script averages the atoms' charges, and gives any maximum of the density on a bond between two like atoms of a non-metal or metalloid to those atoms.", "The values leave out spin–orbit coupling.", "The remaining notes are on the crystal's structure and ground state.", "A real form can lie above another if it is made at high pressure or temperature. DFT can also misrank two forms, as r²SCAN puts rutile above anatase, and hcp Co above bcc.", "The gap in r²SCAN is typically 20 to 30% too narrow, by our tests.", "With spin–orbit coupling a gap in r²SCAN is usually too narrow, so it needn't be nearer the real one than the gap without."], "caution": "The crystal's structure or ground state is in some doubt; see the notes after the results.", "structure": {"cell": {"a": 26.738, "b": 4.693, "c": 18.215, "beta": 107.29}, "sites": [["Pb", "8f", 0.0661, 0.2233, 0.0468], ["Pb", "8f", 0.1599, 0.2634, 0.9123], ["Pb", "8f", 0.1835, 0.1841, 0.2378], ["Te", "8f", 0.0487, 0.2245, 0.3697], ["Te", "8f", 0.0686, 0.2612, 0.706], ["Te", "8f", 0.2068, 0.3254, 0.5959], ["O", "8f", 0.0222, 0.1718, 0.4539], ["O", "8f", 0.0587, 0.3806, 0.8739], ["O", "8f", 0.0649, 0.347, 0.1872], ["O", "8f", 0.0952, 0.1691, 0.6244], ["O", "8f", 0.1187, 0.145, 0.4248], ["O", "8f", 0.1347, 0.2403, 0.7814], ["O", "8f", 0.1805, 0.3093, 0.1022], ["O", "8f", 0.2212, 0.2285, 0.7013], ["O", "8f", 0.223, 0.087, 0.3931]], "relaxed_in": "r²SCAN", "starting_structure": "a measured one from the Crystallography Open Database"}, "values": {"mean_charges_e": {"Pb": 1.44, "Te": 2.29, "O": -1.24}, "mean_basin_volumes_Å3": {"Pb": 23.8, "Te": 19.7, "O": 15.8}}, "ground_state": {"method": "r²SCAN", "program": "our DFT code", "energy_above_hull_meV_per_atom": 9, "magnetic_order": "none"}, "notes_on_the_results": {"notes": ["The remaining notes are on the crystal's structure and ground state.", "The crystal lies 9 meV per atom above another structure of this formula, one from the Materials Project in space group P4_1.", "The ground state's band edges weren't searched for again with spin–orbit coupling, so its gap with that may be too wide."]}, "run_times": {"this_property": ["Our DFT code, r²SCAN single point with Bader charges (60 atoms, 40 k-points): 77 s on 16 vCPUs (Intel Xeon)."]}}